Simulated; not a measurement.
{"formula": "Ti3Co4As4", "space_group": "Pm", "property": "relaxed structure and formation energy", "method": {"name": "r²SCAN", "program": "dft", "known_error": "On magnetic metals in our tests, it missed measured formation enthalpies by 0.08 eV per atom and volumes by 2% on average. Its competing phases and elements may have used any of our builds. Put on one zero, their energies agreed within 0.13 meV per atom in nine of ten, but about one magnetic run in fifty ended in another state."}, "notes": ["A learned potential took the relaxation's first steps, and DFT finished it. No distortion of lower symmetry was looked for, except any that an order of spins or orbitals brings, so the crystal may be unstable against one.", "The hull is built from a list of measured and predicted phases of these elements, in the same method. Most of those were relaxed by a learned potential and then loosely by DFT, which in a few left the potential's cell as it was.", "In our tests the cohesive energies of 22 transition metals missed by 0.4 eV per atom on average, and a compound carries its elements' errors in proportion.", "The states at the Fermi level are averaged over about 0.1 eV.", "A label such as Ti1 counts that element's sites, in the structure's order.", "The formation energy is relative to ω-Ti (lower in r²SCAN than its usual form), ferromagnetic fcc Co (lower in r²SCAN than its usual form) and black As (not its usual form).", "Our list of phases has no other structure of this formula, so none was compared.", "r²SCAN puts the magnetic metals Cr, Fe and Co too low in energy beside many of their compounds, so one that has been made can seem unstable, most of all where that element is among its competing phases. In our tests, the formation energies of CoSb, Co₂P, Zr₂Co, HfCo₂, FeGe, FeSi and Cr₃Si lay about 0.1 to 0.2 eV per atom above measured ones, but those of Pt's alloys with Cr or Fe (CrPt₃, FePt, FePt₃ and Fe₃Pt) lay about as far below.", "r²SCAN can give a metal moments that are too large, or that the real one lacks, and can choose the wrong order."], "caution": "Some of these results are doubtful; see the notes after them.", "values": {"formation_energy_eV_per_atom": -0.607, "energy_above_hull_meV_per_atom": 134, "cohesive_energy_eV_per_atom": 4.65, "band_gap_eV": 0.0, "states_at_fermi_level_per_eV_per_atom": 0.36, "unenhanced_sommerfeld_coefficient_mJ_per_K2_per_mol_of_atoms": 0.86, "density_g_per_cm3": 7.16, "volume_Å3_per_atom": 14.31, "magnetic_order": "antiferromagnetic", "kind_of_order_is_decided_in_this_method": false, "net_moment_μB_per_formula_unit": 0.0, "dimensions_of_bonding": 3, "is_polar": true, "nearest_neighbours_Å": {"Co–As": 2.28, "Ti–As": 2.54}, "neighbours": {"Ti1": "5 As (1 at 2.54, 2 at 2.59 and 2 at 2.64 Å), 6 Co at 2.67 to 2.93 Å and 2 Ti at 3.14 and 3.23 Å [1 more As at 3.49 Å]", "Ti2": "5 As (2 at 2.64, 1 at 2.68 and 2 at 2.69 Å), 6 Co at 2.65 to 2.85 Å and 4 Ti (1 at 3.14, 1 at 3.23 and 2 at 3.24 Å) [1 more As at 3.52 Å]", "Ti3": "5 As (2 at 2.64, 1 at 2.65 and 2 at 2.68 Å), 6 Co at 2.65 to 2.92 Å and 2 Ti at 3.24 Å [1 more As at 3.23 Å]", "Co1": "4 As (2 at 2.29, 1 at 2.34 and 1 at 2.36 Å), 2 Co at 2.62 Å and 4 Ti (1 at 2.65, 2 at 2.67 and 1 at 2.93 Å) [CoAs₄ tetrahedron, angles 103 to 114°]", "Co2": "4 As (2 at 2.28, 1 at 2.29 and 1 at 2.32 Å), 4 Ti (1 at 2.67, 1 at 2.85 and 2 at 2.92 Å) and 2 Co at 2.75 Å", "Co3 and Co4": "4 As at 2.34 to 2.44 Å, 2 Co at 2.62 to 2.75 Å and 5 Ti at 2.65 to 2.88 Å", "As1 and As2": "4 Co at 2.29 to 2.36 Å and 3 Ti at 2.54 to 2.68 Å", "As3": "4 Co (2 at 2.29, 1 at 2.38 and 1 at 2.39 Å) and 4 Ti (2 at 2.59 and 2 at 2.69 Å)", "As4": "4 Co (2 at 2.28, 1 at 2.34 and 1 at 2.44 Å) and 5 Ti (4 at 2.64 and 1 at 2.65 Å)"}, "lowest_mixture_of_other_formulas": [{"formula": "TiCoAs", "space_group": "F-43m", "share_of_atoms": 0.818, "formation_energy_eV_per_atom": -0.859, "structure_is_by_analogy": true}, {"formula": "CoAs2", "space_group": "P2_1/c", "share_of_atoms": 0.136, "formation_energy_eV_per_atom": -0.277, "structure_is_from": "the Materials Project"}, {"formula": "Co", "share_of_atoms": 0.045}], "energy_above_that_mixture_meV_per_atom": 134}, "structure": {"cell": {"a": 6.088, "b": 3.731, "c": 6.932, "beta": 90.67}, "sites": [["Ti", "1a", 0, 0, 0], ["Ti", "1a", 0.4902, 0, 0.8664], ["Ti", "1b", 0.5387, 0.5, 0.4869], ["Co", "1a", 0.3994, 0, 0.2397], ["Co", "1a", 0.8716, 0, 0.6308], ["Co", "1b", 0.1807, 0.5, 0.7421], ["Co", "1b", 0.6696, 0.5, 0.1235], ["As", "1a", 0.2393, 0, 0.5456], ["As", "1a", 0.7802, 0, 0.3093], ["As", "1b", 0.2822, 0.5, 0.0769], ["As", "1b", 0.7875, 0.5, 0.8035]], "relaxed_in": "r²SCAN", "before_relaxation": {"source": "a calculated one from the Open Quantum Materials Database", "space_group": "Pm", "cell": {"a": 6.093, "b": 3.718, "c": 6.982, "beta": 90.39}, "sites": [["Ti", "1a", 0, 0, 0], ["Ti", "1a", 0.4863, 0, 0.867], ["Ti", "1b", 0.5439, 0.5, 0.4899], ["Co", "1a", 0.4007, 0, 0.241], ["Co", "1a", 0.8735, 0, 0.6284], ["Co", "1b", 0.1831, 0.5, 0.7477], ["Co", "1b", 0.6694, 0.5, 0.1219], ["As", "1a", 0.2414, 0, 0.5462], ["As", "1a", 0.7826, 0, 0.3086], ["As", "1b", 0.2764, 0.5, 0.0854], ["As", "1b", 0.7875, 0.5, 0.8027]]}}, "notes_on_the_results": {"notes": ["Through its 5 As, Ti1 shares edges with 4 Ti and 6 Co, and corners with 8 Ti (Ti–As–Ti 133 to 138°) and 8 Co. Through its 5 As, Ti2 shares edges with 6 Ti and 6 Co, and corners with 4 Ti (Ti–As–Ti 135 to 138°) and 8 Co. Through its 5 As, Ti3 shares edges with 4 Ti and 6 Co, and corners with 4 Ti (Ti–As–Ti 133 to 134°) and 8 Co. Through its 4 As, Co1 shares edges with 4 Ti and 2 Co, and corners with 6 Ti and 8 Co (Co–As–Co 109 to 130°). Through its 4 As, Co2 shares edges with 4 Ti and 2 Co, and corners with 8 Ti and 8 Co (Co–As–Co 110 to 130°). Through their 4 As, Co3 and Co4 each share edges with 5 Ti and 2 Co, and corners with 5 Ti and 8 Co (Co–As–Co 104 to 127°).", "The magnetic order is undecided, since the lowest states are too close to rank with confidence."]}, "run_times": {"relaxation_and_ground_state": ["The learned potential PET-OMat, first guess at the structure, which DFT may not use (11 atoms): 12 s on 4 vCPUs (AMD EPYC).", "r²SCAN single point, 2 runs (11 atoms): 19 s (210 k-points, light settings) and 24 s (60 k-points, spin-polarised) on 4 vCPUs (AMD EPYC).", "r²SCAN single point, 36 runs (spin-polarised): from 14 s (11 atoms, 200 k-points, light settings) to 2.7 min (22 atoms, 105 k-points, light settings) on 16 vCPUs (AMD EPYC), summing to 35 min.", "r²SCAN relaxation, 2 runs (spin-polarised): 40 s (11 atoms, 240 k-points, 6 steps) and 51 s (22 atoms, 120 k-points, 5 steps) on 16 vCPUs (AMD EPYC).", "r²SCAN single point, 3 runs (11 atoms, 210 k-points, spin-polarised, light settings): 65 s to 3.3 min each on 16 vCPUs (AMD EPYC), summing to 7.6 min.", "r²SCAN single point with band energies (22 atoms, 280 k-points, bands at 218 k-points, spin-polarised): 2.5 min on 16 vCPUs (AMD EPYC).", "Together these used 12 vCPU-hours."]}}